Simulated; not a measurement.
{"formula": "LuOAt", "space_group": "P4/nmm", "property": "refractive index and optical absorption", "method": {"name": "r²SCAN+rVV10 by independent particles, moved to HSE06's gap, without excitons, local fields, phonons or spin–orbit coupling", "program": "dft", "known_error": "In our tests on 54 crystals with direct gaps over 1.2 eV, it missed the refractive index measured below the gap by 3% on average, while Abbe numbers were about a quarter too high, and absorption near the edge was often only half the measured."}, "notes": ["Local fields would lower the index and the absorption most for light polarised perpendicular to its layers. In our tests on four layered semiconductors, that index less the one within the layers was 0.2 to 0.6 too high, so a large birefringence may be half the real one, and a small one many times too small or of the wrong sign. If p, d or f levels of At form a band edge, spin–orbit coupling mixes them, which can shrink the spread between polarisations.", "r²SCAN puts lutetium's filled 4f level too high, so it may form the valence top here or mix into it, where a real crystal's doesn't.", "The onsets share the error of HSE06's gap. We have no test against measurement on compounds of Po or At, and in our tests on 56 of Tl, Pb or Bi, HSE06 without spin–orbit coupling missed the measured gap by 0.5 eV on average, and was usually too wide.", "Coordinates of k are in the reciprocal axes of the conventional cell.", "The remaining notes are on the crystal's structure and ground state.", "Nearly all the compounds of At from which the hull is built are copies of like elements' compounds, so a missing competing phase is likelier than usual.", "Spin–orbit coupling, left out unless a result names it, is strong in At. In our r²SCAN tests it raised four astatides' formation energies by 0.2 eV per At atom, lowered KAtF₄'s by as much, and narrowed the astatides' gaps by up to 0.9 eV.", "The gap in r²SCAN+rVV10 is typically 20 to 30% too narrow, by our tests.", "With spin–orbit coupling a gap in r²SCAN+rVV10 is usually too narrow, so it needn't be nearer the real one than the gap without."], "caution": "Some of these results are doubtful; see the notes after them.", "structure": {"origin_choice": 2, "cell": {"a": 3.887, "c": 9.427}, "sites": [["Lu", "2c", 0.25, 0.25, 0.1103], ["O", "2a", 0.75, 0.25, 0], ["At", "2c", 0.25, 0.25, 0.6788]], "relaxed_in": "r²SCAN+rVV10", "starting_structure": "a guess, made by putting other elements into another crystal's structure, with its cell estimated from like compounds, by learned potentials and a fit to DFT's volumes"}, "values": {"refractive_index_at_long_wavelengths": 2.32, "electronic_permittivity": 5.39, "refractive_index_at_589_nm": 2.42, "refractive_index_at_589_nm_by_polarisation": {"across c": 2.49, "along c": 2.27}, "birefringence_at_long_wavelengths": 0.177, "birefringence_at_589_nm": 0.217, "abbe_number": 18, "onset_of_direct_absorption_at_1_per_μm_eV": 3.71, "onset_above_band_gap_eV": 0.35, "onset_of_direct_absorption_at_10_per_μm_eV": 4.21, "direct_absorption_at_589_nm_per_μm": 0, "efficiency_of_an_ideal_solar_cell_0.5_μm_thick_by_direct_absorption_percent": 0.5}, "ground_state": {"method": "r²SCAN+rVV10", "program": "dft", "energy_above_hull_meV_per_atom": 0, "magnetic_order": "none"}, "notes_on_the_results": {"notes": ["Every transition is moved up by 0.38 eV, which makes the least direct gap 3.68 eV, as in HSE06. The band gap in HSE06 is 3.36 eV, and without phonons nothing is absorbed between the two.", "The transition across r²SCAN+rVV10's least direct gap, at a point near k = (0, 0, 0.11), is allowed: its Kane energy 2|p|²/m is 3.82 eV, as a mean over polarisations (5.7 across c and 0.00 along c). That is summed over the 2 transitions within about 0.03 eV of the lowest.", "Some polarisation reaches 1 per μm at 3.70 eV, and at 4.40 eV all of them do, a spread of 0.70 eV. By axis, it is first reached at 3.70 eV across c and 4.40 eV along c.", "Up to 11 eV, the mean ε₂, smoothed by 0.1 eV, has peaks of 6.4 at 5.3 eV and 9.9 at 7.1 eV.", "Spin–orbit coupling, which is left out, narrows the least direct gap by 1.00 eV, and may move the onsets by as much. The Abbe number would be lower, with the edge so near to blue light. A solar cell's efficiency could be far from this one."]}, "run_times": {"this_property": ["HSE06 single point with band energies (6 atoms, 72 k-points, bands at 5 k-points): 56 s on 16 vCPUs (Intel Xeon).", "r²SCAN+rVV10 single point with independent-particle optics, 2 runs (6 atoms, 100 k-points): 34 s (1 k-point for the optics, 23 empty bands) and 4.9 min (37 empty bands, k·p interpolation between the k-points) on 4 vCPUs (Intel Xeon).", "Together these used 37 vCPU-minutes."]}}